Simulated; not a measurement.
{"formula": "KLiPu2Cl8", "space_group": "P2/m", "property": "relaxed structure and formation energy", "method": {"name": "r²SCAN+rVV10", "program": "dft", "known_error": "On compounds of Pa to Cm in our tests, with or without rVV10, it missed over 50 measured formation enthalpies by 0.07 to 0.08 eV per atom and 147 volumes by 2.2% on average."}, "notes": ["A learned potential took the relaxation's first steps, and DFT finished it. No distortion of lower symmetry was looked for, except any that an order of spins or orbitals brings, so the crystal may be unstable against one.", "The values with spin–orbit coupling rest on a further run, with no atom moved and the spins started along c. All the others leave it out. With Pa to Cm we haven't tested the coupling's effect on the formation energy against measurement, and it can differ much between functionals and between programs.", "The hull is built from a list of measured and predicted phases of these elements, in the same method. Most of those were relaxed by a learned potential and then loosely by DFT, which in a few left the potential's cell as it was.", "In our tests the cohesive energies of Th to Cm missed by up to 1 eV per atom.", "The density takes Pu's mass number as 244.", "A label such as Cl1 counts that element's sites, in the structure's order.", "The formation energy is relative to bcc K, bcc Li, distorted δ-Pu (not its usual form, antiferromagnetic in r²SCAN+rVV10, unlike the real metal) and Cl₂ molecules.", "Our list of phases has no other structure of this formula, so none was compared.", "A partly filled 5f shell has several states in r²SCAN, and a calculation can end in one that is up to 0.1 eV per atom above the lowest, with another gap and another ranking of the magnetic orders.", "The moments on plutonium are the spins alone, without the orbital moment, which opposes the spin and is usually as large or larger. The real moments on plutonium, and their order, may be quite different, or they may vanish. With five 5f electrons plutonium's real moment is about 1 μB at most, and with six it is zero, so a larger spin here doesn't mean a larger real moment.", "Plutonium has no stable isotope, so this crystal is radioactive.", "With spin–orbit coupling a gap in r²SCAN+rVV10 is usually too narrow, so it needn't be nearer the real one than the gap without.", "r²SCAN+rVV10 can choose the wrong magnetic order, or give one to a crystal that really has none."], "values": {"formation_energy_eV_per_atom": -2.337, "energy_above_hull_meV_per_atom": 94, "cohesive_energy_eV_per_atom": 4.04, "band_gap_eV": 1.09, "gap_is_direct": true, "least_direct_gap_eV": 1.09, "density_g_per_cm3": 3.95, "volume_Å3_per_atom": 28.62, "magnetic_order": "antiferromagnetic", "kind_of_order_is_decided_in_this_method": true, "net_moment_μB_per_formula_unit": 0.0, "formation_energy_with_spin_orbit_eV_per_atom": -2.319, "band_gap_with_spin_orbit_eV": 0.91, "dimensions_of_bonding": 3, "is_polar": false, "nearest_neighbours_Å": {"Li–Cl": 2.55, "Pu–Cl": 2.66, "K–Cl": 3.0}, "neighbours": {"K": "6 Cl (4 at 3.00 and 2 at 3.03 Å) [KCl₆ octahedron, angles 72 to 108°]", "Li": "6 Cl (4 at 2.55 and 2 at 2.85 Å) [LiCl₆ octahedron, uneven bonds, angles 87 to 93°]", "Pu": "6 Cl (2 at 2.66, 2 at 2.76 and 2 at 2.78 Å) [PuCl₆ octahedron, angles 74 to 101°]", "Cl1": "2 Pu at 2.78 Å and 1 K at 3.03 Å", "Cl2": "2 Pu at 2.76 Å and 1 Li at 2.85 Å", "Cl3": "1 Li at 2.55 Å, 1 Pu at 2.66 Å and 1 K at 3.00 Å"}, "lowest_mixture_of_other_formulas": [{"formula": "PuCl3", "space_group": "P6_3/m", "share_of_atoms": 0.5, "formation_energy_eV_per_atom": -2.514, "structure_is_from": "the Materials Project"}, {"formula": "K2PuCl5", "space_group": "Pnma", "share_of_atoms": 0.333, "formation_energy_eV_per_atom": -2.459, "structure_is_from": "the Materials Project"}, {"formula": "LiCl", "space_group": "Fm-3m", "share_of_atoms": 0.167, "formation_energy_eV_per_atom": -2.126, "structure_is_from": "the Materials Project"}], "energy_above_that_mixture_meV_per_atom": 94}, "structure": {"cell": {"a": 6.275, "b": 8.552, "c": 6.414, "beta": 93.6}, "sites": [["K", "1a", 0, 0, 0], ["Li", "1b", 0, 0.5, 0], ["Pu", "2l", 0.5, 0.2592, 0.5], ["Cl", "2m", 0.2733, 0, 0.6271], ["Cl", "2n", 0.2646, 0.5, 0.6556], ["Cl", "4o", 0.2413, 0.2841, 0.1562]], "relaxed_in": "r²SCAN+rVV10", "before_relaxation": {"source": "a calculated one from the Alexandria database", "space_group": "P2/m", "cell": {"a": 6.585, "b": 8.504, "c": 6.726, "beta": 96.01}, "sites": [["K", "1a", 0, 0, 0], ["Li", "1b", 0, 0.5, 0], ["Pu", "2l", 0.5, 0.2582, 0.5], ["Cl", "2m", 0.3009, 0, 0.6467], ["Cl", "2n", 0.2933, 0.5, 0.6594], ["Cl", "4o", 0.2244, 0.2848, 0.1798]]}}, "notes_on_the_results": {"notes": ["Through its 6 Cl, Li shares corners with 8 Pu. Through its 6 Cl, Pu shares edges with 2 Pu, and corners with 4 Li. That count leaves out K.", "The band gap is direct, at the zone-boundary point k = (0.5, 0, 0). The valence bands are as high at the zone-boundary point k = (0, 0.5, 0), to within 0.01 eV. r²SCAN puts the filled 5f levels of plutonium too high and the empty ones too low, so the real gap may be much wider than r²SCAN's, as it was by 1.5 to 2 eV in our tests of three dioxides. Here k is in the reciprocal axes of the conventional cell."]}, "run_times": {"relaxation_and_ground_state": ["The learned potential PET-OMat, first guess at the structure, which DFT may not use (12 atoms): 9 s on 4 vCPUs (Intel Xeon).", "r²SCAN+rVV10 single point, 4 runs (12 atoms, spin-polarised): from 55 s (36 k-points, light settings) to 1.7 min (36 k-points) on 4 vCPUs (Intel Xeon), summing to 4.7 min.", "r²SCAN+rVV10 single point, 17 runs (spin-polarised): from 19 s (24 atoms, 16 k-points, light settings) to 78 s (12 atoms, 108 k-points) on 16 vCPUs (Intel Xeon), summing to 10 min.", "r²SCAN+rVV10 relaxation, 2 runs (12 atoms, 60 k-points, spin-polarised): 72 s (2 steps) and 9.1 min (17 steps) on 16 vCPUs (Intel Xeon).", "r²SCAN+rVV10 single point with band energies, 3 runs (12 atoms, spin-polarised): from 45 s (24 k-points, bands at 14 k-points) to 2.2 min (108 k-points, bands at 90 k-points) on 16 vCPUs (Intel Xeon), summing to 4.4 min.", "r²SCAN+rVV10+SOC single point with band energies, 2 runs (12 atoms, 24 k-points): 3.5 min (bands at 14 k-points) and 11 min (with a search for the band edges over many further k-points) on 16 vCPUs (Intel Xeon).", "Together these used 11 vCPU-hours."]}}